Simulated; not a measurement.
{"formula": "Ta2GeC", "space_group": "R3m", "property": "Bader charges", "method": {"name": "r²SCAN, with Bader's analysis of the density", "program": "our DFT code", "known_error": "In our tests on over 100 crystals, our DFT code's and VASP's mean charges of an element differed by 0.01 e in the median, and by about 0.3 e at most, in perchlorates, where our DFT code's match a calculation with all the electrons."}, "notes": ["Sites are numbered by element in the order of the structure's list, and are given only where an element's atoms differ by 0.05 e or more.", "A Bader charge is not an oxidation state: in a salt it's usually smaller, and in an alloy it also counts how the atoms share the space.", "Our own script averages the atoms' charges, and gives any maximum of the density on a bond between two like atoms of a non-metal or metalloid to those atoms.", "Electrons between the atoms, as in an electride, count as an atom's unless the density has a maximum there.", "The values leave out spin–orbit coupling."], "caution": "The crystal's structure or ground state is in some doubt; see the notes after the results.", "structure": {"cell": {"a": 3.227, "c": 18.747}, "sites": [["Ta", "3a", 0, 0, 0], ["Ta", "3a", 0, 0, 0.2074], ["Ge", "3a", 0, 0, 0.4367], ["C", "3a", 0, 0, 0.6055]], "relaxed_in": "r²SCAN", "starting_structure": "a calculated one from the Alexandria database"}, "values": {"mean_charges_e": {"Ta": 1.46, "Ge": -0.94, "C": -1.98}, "charges_of_unlike_sites_e": {"Ta1": 1.53, "Ta2": 1.38}, "mean_basin_volumes_Å3": {"Ta": 13.1, "Ge": 18.8, "C": 11.3}}, "ground_state": {"method": "r²SCAN", "program": "our DFT code", "energy_above_hull_meV_per_atom": 32, "magnetic_order": "none"}, "notes_on_the_results": {"notes": ["The remaining notes are on the crystal's structure and ground state.", "Another structure of this formula, one built by analogy with a form of Nb₂GeC, in space group P6_3/mmc, lies 30 meV per atom below the crystal."]}, "run_times": {"this_property": ["Our DFT code, r²SCAN single point with Bader charges (4 atoms, 4,624 k-points): 54 s on 4 vCPUs (Intel Xeon)."]}}